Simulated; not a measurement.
{"material": "amorphous SiO₂/largely crystalline HfO₂ with an oxide layer of 50% Ge and 50% Li, at 3.6×10¹⁴ cations/cm²", "family": "thinner and thicker dipole layers between amorphous silica and largely crystalline hafnia", "design": {"dopant": "Li", "codopant": "Ge", "share": 50, "cations": 4}, "added_cations_1e14_per_cm2": {"Ge": 1.81, "Li": 1.81}, "method": "Learned potentials made this structure. NEP89 quenched the two films, and PET-MAD relaxed them, and then, with every mass set to 25 u, melted the middle of the stack at 5000 K, held it at 3200 K for 4.5 ps, cooled it to 1400 K in 9 ps and then to 100 K, and relaxed it. r²SCAN at 500 eV (PAW, Γ point, dipole correction) then relaxed it for up to 12 steps, towards 0.12 eV/Å. Atoms tagged 0 stayed where the potentials put them, and those tagged 2 moved as one body. The undoped stacks' and crystalline oxides' values were calculated beforehand in the DFT code, with the same PAW files. A threshold shift is the vacuum step of a blank, which is the same stack with a layer of HfO₂, less this stack's. The blank's layer has as many cations as this one. What HSE06 adds to the blank is taken from a blank with eight. No cell was tested for whether bonds still join the silica to the hafnia.", "check_against_measurements": "At this dose the method failed its check. With La, Al and Y, mean shifts from the blank were 0.165 V off, where predicting no shift gives 0.166, though the three came out in the measured order. From the stack with no layer, which wasn't the check's zero, they were 0.05 V off. The measured values were interpolated or scaled from other doses, and the other elements and quantities are unchecked at this one. No measured shift was compared for Ge. No measured shift was compared for Li.", "limits": "There is no silicon channel, gate metal or fixed charge, and the layer was put at the interface by hand. The potentials have no explicit long-range electrostatics. PET-MAD's energies favour large dipoles more than r²SCAN's do, so it probably exaggerates differences between layers. The slab's free faces can set its gap. The melt's height is fixed by an assumed volume for each oxide, which the added thickness mostly repeats.", "note": "This is one small glass. Its step scatters from glass to glass by 0.6 to 1.2 V, depending on the layer, so only the mean of many is a prediction. A state's shares are as the DFT code divides it among the atoms, and another division would give other shares.", "zero_of_the_shifts": "The blank only adds HfO₂ to HfO₂, which should shift nothing, yet its vacuum step lies 0.21 ± 0.05 V from that of the stack with no layer, for an unknown cause. So the zero of these shifts is unsure by about that much, and those from the blank were mostly more negative than the measured ones.", "threshold_shift_of_all_cells_V": {"mean": -0.476, "standard_error": 0.076, "cells": 126, "mean_from_the_stack_with_no_layer": -0.257}, "r2SCAN": {"vacuum_step_hafnia_less_silica_eV": -0.782, "slab_gap_eV": 3.601, "highest_filled_state_shares": {"O": 0.93, "Si": 0.05, "Hf": 0.0, "Li": 0.02, "Ge": 0.0}, "lowest_empty_state_shares": {"O": 0.48, "Si": 0.01, "Hf": 0.36, "Li": 0.0, "Ge": 0.15}, "threshold_shift_V": -0.39, "largest_force_left_eV_per_angstrom": 0.088, "dopants": {"Ge": {"effective_coordination_number": 4.44, "oxygen_bond_angstrom": 1.801, "share_of_its_oxygens_on_Si": 0.22, "share_of_its_oxygens_on_Hf": 0.89}, "Li": {"effective_coordination_number": 3.08, "oxygen_bond_angstrom": 1.962, "share_of_its_oxygens_on_Si": 0.5, "share_of_its_oxygens_on_Hf": 0.67}}, "Si_O_Si_bridges": 45, "oxygens_on_one_Si": 6, "O_O_bonds": 0}, "structure_from_the_learned_potentials": {"cell_angstrom": [10.5, 10.5, 27.0], "elements": "O Si O Si O O O Si O O Si Si O O Si Si O Si O Si O O O O O O Si O O Si Si O Si O O O O O O O O O Si O Si Si Si Si O O O O O O O O Si Si O O O O Si Si O O Si O O O O Si O O Hf O Hf O O O O O O O Hf Hf O Hf O O O O O O O O O O O Hf O Hf O O O Hf Hf O Hf O Hf O O O O Hf O O O O O Hf Hf Hf O Hf O Hf O O O O O Hf Hf O Hf Hf Hf O Hf O Hf O O Li O Li O Ge O O Ge", "tags": "100110101110011100010110001110011100100000011001011110001000101100111110121121111111111222122111222222212111222122212121222111112221211222211122111111111", "positions_angstrom": [[6.096, 1.626, 12.299], [8.084, 5.656, 6.432], [2.458, 1.23, 7.628], [1.854, 0.63, 11.858], [4.11, 6.097, 9.749], [4.621, 7.228, 5.337], [2.376, 3.188, 9.679], [8.967, 0.831, 7.016], [5.27, 9.051, 13.388], [5.63, 8.342, 10.526], [2.851, 3.354, 11.219], [7.81, 8.662, 6.634], [7.625, 8.585, 8.267], [8.462, 6.833, 10.539], [3.114, 6.303, 10.989], [6.545, 9.202, 9.426], [8.011, 5.58, 8.06], [2.859, 3.557, 5.599], [8.404, 7.239, 6.105], [8.328, 7.168, 12.119], [5.014, 1.647, 7.075], [9.227, 8.383, 12.64], [8.748, 1.887, 10.523], [6.356, 9.006, 6.002], [0.539, 3.223, 7.797], [4.599, 8.04, 7.8], [5.896, 2.658, 11.117], [9.328, 4.435, 10.001], [2.075, 2.287, 12.141], [5.016, 5.669, 5.751], [3.93, 6.607, 8.227], [7.226, 10.176, 10.51], [1.228, 7.4, 9.034], [2.583, 4.943, 11.726], [9.648, 1.973, 6.068], [4.716, 5.544, 7.329], [1.286, 0.692, 10.287], [10.43, 6.488, 8.784], [6.643, 5.344, 5.667], [5.637, 10.237, 8.59], [2.336, 6.854, 7.984], [2.965, 3.714, 7.211], [6.07, 1.26, 8.222], [7.114, 3.792, 11.295], [5.35, 8.017, 12.119], [10.417, 3.417, 6.278], [4.815, 8.59, 6.271], [9.718, 9.851, 13.276], [9.85, 0.458, 8.311], [9.66, 9.867, 10.568], [8.587, 0.386, 12.705], [3.214, 10.39, 12.003], [1.814, 7.143, 10.545], [3.967, 4.629, 5.004], [7.546, 1.38, 7.575], [0.984, 8.976, 8.876], [8.518, 0.395, 11.092], [3.644, 0.997, 6.486], [3.87, 9.921, 6.056], [9.304, 4.615, 6.047], [4.454, 3.376, 11.272], [1.226, 3.705, 5.296], [9.026, 5.862, 9.317], [8.687, 3.409, 11.065], [8.76, 9.914, 6.229], [3.258, 1.998, 5.24], [0.251, 10.284, 9.46], [8.629, 5.945, 13.149], [5.958, 2.17, 9.549], [7.135, 7.591, 15.454], [0.667, 10.458, 12.842], [2.073, 2.758, 8.163], [10.299, 4.934, 16.476], [3.359, 8.988, 20.174], [8.622, 3.746, 16.783], [10.229, 7.735, 16.462], [1.606, 7.874, 20.46], [1.612, 7.71, 18.228], [3.635, 8.336, 16.552], [5.305, 2.199, 18.176], [10.308, 2.502, 16.36], [6.794, 5.206, 16.623], [3.197, 3.051, 15.972], [3.964, 7.072, 12.17], [5.032, 3.444, 16.532], [3.414, 6.443, 17.84], [6.458, 9.909, 16.488], [10.357, 10.461, 21.562], [8.606, 4.058, 21.988], [5.104, 4.058, 21.996], [4.818, 6.621, 14.676], [8.608, 1.252, 21.937], [1.609, 9.312, 21.986], [5.436, 7.236, 18.146], [8.439, 4.186, 14.75], [1.62, 5.182, 18.277], [10.356, 8.988, 20.173], [8.605, 9.31, 21.988], [5.106, 6.501, 21.939], [3.358, 5.208, 21.564], [10.354, 1.211, 19.978], [3.359, 10.457, 21.565], [1.604, 6.502, 21.931], [8.765, 10.402, 17.672], [1.602, 1.254, 21.935], [10.465, 1.144, 17.824], [10.397, 6.292, 17.916], [8.567, 2.359, 18.335], [6.857, 10.459, 21.565], [3.359, 3.738, 20.174], [8.605, 2.622, 20.462], [1.139, 10.385, 16.892], [6.853, 3.739, 20.175], [3.358, 1.211, 19.982], [5.107, 9.309, 21.992], [1.549, 3.763, 16.822], [6.851, 6.462, 19.983], [6.696, 7.122, 12.521], [6.854, 8.99, 20.172], [1.454, 2.464, 18.345], [10.356, 6.46, 19.978], [8.605, 7.874, 20.462], [6.855, 5.207, 21.566], [1.587, 8.618, 16.316], [2.507, 5.818, 16.055], [8.487, 8.89, 16.386], [8.296, 7.642, 18.173], [5.3, 8.512, 15.407], [1.609, 4.06, 21.988], [3.358, 6.461, 19.981], [5.11, 1.252, 21.941], [8.54, 5.174, 18.312], [8.608, 6.499, 21.932], [2.634, 6.224, 14.178], [6.685, 5.656, 14.565], [10.358, 3.736, 20.173], [5.106, 7.871, 20.463], [1.608, 2.622, 20.461], [10.358, 5.208, 21.561], [9.475, 9.72, 14.86], [6.928, 1.063, 17.764], [9.613, 3.456, 12.399], [5.106, 2.621, 20.465], [6.855, 1.213, 19.981], [4.435, 4.8, 17.775], [6.743, 2.461, 13.915], [5.648, 4.025, 14.569], [4.833, 0.321, 12.568], [0.882, 5.144, 13.926], [9.765, 4.649, 13.659], [7.014, 2.381, 16.248], [1.926, 7.958, 14.403], [7.031, 6.304, 18.124]]}, "structure_after_r2SCAN": {"cell_angstrom": [10.5, 10.5, 27.0], "elements": "O Si O Si O O O Si O O Si Si O O Si Si O Si O Si O O O O O O Si O O Si Si O Si O O O O O O O O O Si O Si Si Si Si O O O O O O O O Si Si O O O O Si Si O O Si O O O O Si O O Hf O Hf O O O O O O O Hf Hf O Hf O O O O O O O O O O O Hf O Hf O O O Hf Hf O Hf O Hf O O O O Hf O O O O O Hf Hf Hf O Hf O Hf O O O O O Hf Hf O Hf Hf Hf O Hf O Hf O O Li O Li O Ge O O Ge", "tags": "100110101110011100010110001110011100100000011001011110001000101100111110121121111111111222122111222222212111222122212121222111112221211222211122111111111", "positions_angstrom": [[6.245, 1.446, 12.206], [8.084, 5.656, 6.432], [2.458, 1.23, 7.628], [1.949, 0.548, 11.78], [4.133, 6.022, 9.706], [4.621, 7.228, 5.337], [2.443, 3.161, 9.673], [8.967, 0.831, 7.016], [5.411, 8.844, 13.344], [5.664, 8.217, 10.459], [2.946, 3.264, 11.207], [7.81, 8.662, 6.634], [7.625, 8.585, 8.267], [8.527, 6.712, 10.502], [3.156, 6.25, 10.942], [6.534, 9.164, 9.408], [8.011, 5.58, 8.06], [2.859, 3.557, 5.599], [8.404, 7.239, 6.105], [8.445, 7.009, 12.08], [5.014, 1.647, 7.075], [9.337, 8.24, 12.555], [8.707, 1.76, 10.456], [6.356, 9.006, 6.002], [0.539, 3.223, 7.797], [4.599, 8.04, 7.8], [5.989, 2.571, 11.129], [9.331, 4.302, 9.833], [2.177, 2.191, 12.123], [5.016, 5.669, 5.751], [3.93, 6.607, 8.227], [7.23, 10.046, 10.55], [1.228, 7.398, 9.036], [2.701, 4.87, 11.698], [9.648, 1.973, 6.068], [4.716, 5.544, 7.329], [1.295, 0.691, 10.251], [10.43, 6.488, 8.784], [6.643, 5.344, 5.667], [5.637, 10.237, 8.59], [2.336, 6.854, 7.984], [2.965, 3.714, 7.211], [6.07, 1.26, 8.222], [7.213, 3.706, 11.328], [5.478, 7.85, 12.053], [10.417, 3.417, 6.278], [4.815, 8.59, 6.271], [9.861, 9.698, 13.193], [9.85, 0.458, 8.311], [9.675, 9.814, 10.553], [8.695, 0.264, 12.72], [3.318, 10.31, 11.835], [1.846, 7.084, 10.531], [3.967, 4.629, 5.004], [7.546, 1.38, 7.575], [0.984, 8.976, 8.876], [8.508, 0.301, 11.111], [3.644, 0.997, 6.486], [3.87, 9.921, 6.056], [9.304, 4.615, 6.047], [4.543, 3.276, 11.331], [1.226, 3.705, 5.296], [9.06, 5.785, 9.278], [8.757, 3.294, 10.946], [8.76, 9.914, 6.229], [3.258, 1.998, 5.24], [0.245, 10.279, 9.454], [8.808, 5.74, 13.038], [5.989, 2.177, 9.537], [7.393, 7.14, 15.274], [0.791, 10.329, 12.749], [2.073, 2.758, 8.163], [10.592, 4.436, 16.157], [3.679, 8.432, 19.884], [8.918, 3.249, 16.487], [10.511, 7.272, 16.195], [1.927, 7.318, 20.17], [1.892, 7.17, 17.968], [3.899, 7.844, 16.389], [5.615, 1.687, 17.91], [10.592, 2.003, 16.064], [7.082, 4.72, 16.372], [3.483, 2.496, 15.681], [4.077, 6.942, 12.099], [5.3, 2.916, 16.262], [3.702, 5.918, 17.567], [6.74, 9.45, 16.304], [10.678, 9.905, 21.272], [8.926, 3.502, 21.698], [5.425, 3.502, 21.706], [5.062, 6.226, 14.463], [8.929, 0.697, 21.647], [1.93, 8.756, 21.696], [5.752, 6.731, 17.852], [8.654, 3.773, 14.469], [1.906, 4.647, 17.984], [10.677, 8.432, 19.883], [8.926, 8.754, 21.698], [5.427, 5.945, 21.649], [3.679, 4.652, 21.274], [10.674, 0.655, 19.688], [3.679, 9.902, 21.275], [1.924, 5.946, 21.641], [9.058, 9.885, 17.494], [1.923, 0.698, 21.645], [10.747, 0.655, 17.54], [10.702, 5.768, 17.62], [8.876, 1.866, 18.044], [7.178, 9.903, 21.275], [3.68, 3.182, 19.884], [8.926, 2.067, 20.172], [1.47, 9.933, 16.64], [7.173, 3.183, 19.885], [3.679, 0.656, 19.692], [5.428, 8.753, 21.702], [1.843, 3.238, 16.527], [7.172, 5.906, 19.693], [6.819, 6.94, 12.415], [7.175, 8.434, 19.882], [1.755, 1.939, 18.047], [10.677, 5.905, 19.688], [8.926, 7.318, 20.172], [7.176, 4.651, 21.276], [1.868, 8.159, 16.118], [2.795, 5.309, 15.784], [8.772, 8.409, 16.19], [8.617, 7.118, 17.921], [5.562, 8.078, 15.299], [1.93, 3.504, 21.698], [3.679, 5.906, 19.691], [5.431, 0.696, 21.651], [8.861, 4.652, 18.015], [8.929, 5.944, 21.642], [2.878, 5.85, 13.943], [6.887, 5.241, 14.35], [10.678, 3.18, 19.883], [5.427, 7.315, 20.174], [1.929, 2.067, 20.171], [10.678, 4.652, 21.272], [9.702, 9.46, 14.767], [7.246, 0.582, 17.508], [9.845, 3.314, 12.136], [5.426, 2.065, 20.175], [7.176, 0.657, 19.691], [4.715, 4.278, 17.479], [7.134, 2.067, 13.836], [5.889, 3.596, 14.353], [4.924, 0.16, 12.532], [1.069, 4.893, 13.707], [9.965, 4.409, 13.477], [7.314, 1.888, 15.951], [2.197, 7.587, 14.202], [7.344, 5.792, 17.845]]}, "run_times": ["melt and quench of 2 cells with the learned potential PET-MAD, 64 runs (153 atoms): 1,897 to 5,195 s each on 4 vCPUs (AMD EPYC, Intel Xeon).", "r²SCAN relaxation, 127 runs (153 atoms): 91 to 842 s each on 16 vCPUs (AMD EPYC, Intel Xeon).", "HSE06 single point, 4 runs (153 atoms): 380 to 517 s each on 16 vCPUs (AMD EPYC)."]}